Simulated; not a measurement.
{"material": "amorphous Al₂O₃ on In₂AsP", "family": "amorphous insulators on silicon, germanium and other cubic channels", "design": {"channel": "In2AsP", "host": "Al", "guest": null, "share": 0.4, "nitrogen": 0}, "what": "one periodic stack of amorphous Al₂O₃ and In₂AsP(001), with two interfaces", "formula": "Al70In48As20O117P20", "method": "A stack is periodic, with two abrupt interfaces on In₂AsP(001), and has no native oxide, interlayer, hydrogen or fixed charge. Both of the channel's faces end in In. The insulator has just enough extra anions to take the electrons of the faces' cut bonds. The channel is an unstrained, ordered cell of eight atoms, and not a random alloy. The insulator was melted and quenched between the faces by the learned potential PET-MAD, with every mass set to 25 u, under restraints that keep the channel whole, its back bonds free of anions, the anions apart and the film unpolarised. Then r²SCAN relaxed it for up to about eight steps at one k-point, with the channel's inner planes held, and lined up the two sides by the potentials at their atoms. The insulator's edges are medians over 6 cells of the glass alone, which PET-MAD quenched and r²SCAN relaxed. They are from PBE0 with 1/ε∞ of exact exchange, in one snapshot of PET-MAD's zero-point and 300 K vibrations. The channel's edges are HSE06's at r²SCAN's lattice, with the valence edge raised as spin–orbit coupling raises r²SCAN's. The code is our DFT code, but for the channel's lattice and spin–orbit shift and the glass's ε∞, which are VASP's.", "check_against_measurements": {"summary": "This method failed its check, against internal photoemission from one group on 12 channels and photoemission from seven groups on silicon. Between channels, a change in the insulator's conduction edge over the channel's valence edge was 0.68 eV off (root mean square), where 0.5 was allowed and predicting no change gives 0.70. A change of insulator was 0.69 eV off for electrons, against 0.64, and 0.87 for holes, against 0.92. Without silica, both were about twice as far off as predicting no change. Against internal photoemission, the conduction edges of insulators other than silica lay 0.5 eV too low on silicon, on average, and 0.5 eV too high on germanium. Barriers for holes were 0.7 eV too high on average, and Al₂O₃'s and HfO₂'s on silicon 0.9 to 2.3 eV too high. Nine of the alloy channels weren't compared, SiGe among them. The channel's gap, which the barrier for electrons subtracts, is unchecked, as are the density, the permittivity and the bonds.", "properties": {}}, "caveats": ["The potential feels no long-range field, and it sets where the ions near the interface end up, and so the interface's dipole. Melting eight pairs again in r²SCAN moved their mean barriers by up to 0.7 eV, and the standard errors leave that out.", "A stack has a gap if r²SCAN gives it over 0.3 eV at its one k-point. The others are averaged in, and the mean is unsound if they are the majority.", "By our own rule, a cell is partly crystallised if its cations' strongest Bragg peak is over half a perfect crystal's. Glassy ones have 0.15 to 0.4 of it, and some lie between.", "The hybrid's gaps of these glasses can miss those of real films by about 2 eV either way. Silica's is 9.9 eV against a measured 8.9 (Afanas'ev and Stesmans, 2000)."], "this_stack": {"electron_barrier_ev": 3.148, "hole_barrier_ev": 3.359, "r2scan_gap_at_one_k_point_ev": 1.395}, "mean_of_all_stacks": {"electron_barrier_ev": 3.245, "hole_barrier_ev": 3.261, "percent_with_a_gap": 100.0}, "partly_crystallised": false, "strongest_bragg_peak_of_the_cations": 0.168, "mean_atom_of_the_channel_faces": {"bonds_to_insulator_anions": 2.375, "bonds_to_insulator_cations": 0.562, "bonds_along_the_face": 0.0, "share_with_under_four_bonds": 0.0}, "largest_force_left_ev_angstrom": 0.055, "quench_ps": 13.8, "structure_from_learned_potential": {"lattice_angstrom": [[12.012, 0.0, 0.0], [0.0, 12.012, 0.0], [0.0, 0.0, 31.738]], "sites_fractional": [["In", 0.04, 0.0298, 0.4786], ["In", 0.2936, 0.2449, 0.4754], ["In", 0.0402, 0.4821, 0.4741], ["In", 0.2687, 0.7676, 0.4595], ["In", 0.5119, 0.9755, 0.4794], ["In", 0.7862, 0.3139, 0.4805], ["In", 0.5214, 0.4749, 0.4779], ["In", 0.7899, 0.7809, 0.4595], ["P", 0.1554, 0.365, 0.4275], ["As", 0.4013, 0.1136, 0.4248], ["P", 0.1268, 0.89, 0.4242], ["As", 0.3948, 0.6157, 0.4284], ["P", 0.6475, 0.3867, 0.4233], ["As", 0.8849, 0.1437, 0.4362], ["P", 0.6341, 0.8814, 0.4225], ["As", 0.9088, 0.6246, 0.426], ["In", 0.0106, 0.2537, 0.3808], ["In", 0.2558, 0.0114, 0.378], ["In", 0.0138, 0.7588, 0.3764], ["In", 0.2549, 0.5054, 0.3787], ["In", 0.5156, 0.2559, 0.3797], ["In", 0.7555, 0.0156, 0.3802], ["In", 0.5101, 0.7524, 0.3783], ["In", 0.7603, 0.5157, 0.3778], ["P", 0.125, 0.125, 0.3311], ["As", 0.375, 0.375, 0.3311], ["P", 0.125, 0.625, 0.3311], ["As", 0.375, 0.875, 0.3311], ["P", 0.625, 0.125, 0.3311], ["As", 0.875, 0.375, 0.3311], ["P", 0.625, 0.625, 0.3311], ["As", 0.875, 0.875, 0.3311], ["In", 0.004, 0.0, 0.2838], ["In", 0.246, 0.25, 0.2838], ["In", 0.004, 0.5, 0.2838], ["In", 0.246, 0.75, 0.2838], ["In", 0.504, 0.0, 0.2838], ["In", 0.746, 0.25, 0.2838], ["In", 0.504, 0.5, 0.2838], ["In", 0.746, 0.75, 0.2838], ["P", 0.125, 0.375, 0.2365], ["As", 0.375, 0.125, 0.2365], ["P", 0.125, 0.875, 0.2365], ["As", 0.375, 0.625, 0.2365], ["P", 0.625, 0.375, 0.2365], ["As", 0.875, 0.125, 0.2365], ["P", 0.625, 0.875, 0.2365], ["As", 0.875, 0.625, 0.2365], ["In", 0.004, 0.25, 0.1892], ["In", 0.246, 0.0, 0.1892], ["In", 0.004, 0.75, 0.1892], ["In", 0.246, 0.5, 0.1892], ["In", 0.504, 0.25, 0.1892], ["In", 0.746, 0.0, 0.1892], ["In", 0.504, 0.75, 0.1892], ["In", 0.746, 0.5, 0.1892], ["P", 0.125, 0.125, 0.1419], ["As", 0.375, 0.375, 0.1419], ["P", 0.125, 0.625, 0.1419], ["As", 0.375, 0.875, 0.1419], ["P", 0.625, 0.125, 0.1419], ["As", 0.875, 0.375, 0.1419], ["P", 0.625, 0.625, 0.1419], ["As", 0.875, 0.875, 0.1419], ["In", 0.003, 0.0016, 0.0916], ["In", 0.2349, 0.2562, 0.0939], ["In", 0.995, 0.5075, 0.0942], ["In", 0.2467, 0.7512, 0.0954], ["In", 0.49, 0.0157, 0.0967], ["In", 0.7471, 0.2504, 0.0938], ["In", 0.5003, 0.5063, 0.096], ["In", 0.7448, 0.7547, 0.0941], ["P", 0.1038, 0.3742, 0.0471], ["As", 0.3622, 0.1316, 0.0465], ["P", 0.1353, 0.8741, 0.0456], ["As", 0.3798, 0.6353, 0.0465], ["P", 0.6228, 0.3844, 0.0493], ["As", 0.8877, 0.1453, 0.042], ["P", 0.6298, 0.9073, 0.0534], ["As", 0.8805, 0.6406, 0.0427], ["In", 0.9866, 0.2798, 0.9807], ["In", 0.2379, 0.0112, 0.994], ["In", 0.0444, 0.7388, 0.994], ["In", 0.2354, 0.5027, 0.0086], ["In", 0.4799, 0.2814, 0.0051], ["In", 0.7289, 0.0471, 0.0015], ["In", 0.5201, 0.7813, 0.0085], ["In", 0.7557, 0.4974, 0.004], ["O", 0.5056, 0.1093, 0.7802], ["Al", 0.0901, 0.0819, 0.7426], ["O", 0.7182, 0.9639, 0.7605], ["Al", 0.3669, 0.8021, 0.9258], ["O", 0.6358, 0.7239, 0.5808], ["Al", 0.8984, 0.4804, 0.7216], ["O", 0.5363, 0.3052, 0.5852], ["Al", 0.5528, 0.4663, 0.756], ["O", 0.2609, 0.0298, 0.8782], ["O", 0.385, 0.8644, 0.4968], ["Al", 0.1598, 0.711, 0.8714], ["Al", 0.3951, 0.0547, 0.7467], ["O", 0.1247, 0.5978, 0.968], ["Al", 0.5256, 0.812, 0.8482], ["Al", 0.1253, 0.245, 0.6107], ["O", 0.7717, 0.5185, 0.5657], ["Al", 0.3174, 0.6733, 0.6288], ["Al", 0.6746, 0.2446, 0.8536], ["Al", 0.5188, 0.5877, 0.8419], ["O", 0.7795, 0.0865, 0.5654], ["O", 0.7125, 0.7029, 0.5098], ["Al", 0.8997, 0.9926, 0.6732], ["O", 0.1771, 0.9874, 0.6413], ["Al", 0.1101, 0.6865, 0.5585], ["O", 0.8092, 0.9795, 0.9461], ["O", 0.878, 0.6264, 0.719], ["O", 0.3112, 0.3029, 0.8977], ["O", 0.8202, 0.8544, 0.5834], ["Al", 0.693, 0.1408, 0.6987], ["O", 0.8996, 0.4311, 0.5067], ["O", 0.406, 0.9252, 0.7191], ["O", 0.3221, 0.9695, 0.7866], ["Al", 0.5408, 0.8926, 0.7019], ["Al", 0.8499, 0.7279, 0.6819], ["O", 0.7283, 0.6694, 0.6571], ["O", 0.9583, 0.0198, 0.7263], ["Al", 0.2046, 0.5113, 0.6906], ["O", 0.8292, 0.604, 0.8339], ["Al", 0.4916, 0.2502, 0.535], ["Al", 0.7102, 0.8205, 0.5454], ["Al", 0.0972, 0.3058, 0.688], ["O", 0.7301, 0.455, 0.8842], ["Al", 0.6281, 0.6927, 0.9299], ["Al", 0.3755, 0.3139, 0.714], ["O", 0.7951, 0.0921, 0.661], ["Al", 0.6289, 0.0352, 0.7953], ["O", 0.9397, 0.9108, 0.8028], ["O", 0.6048, 0.906, 0.8204], ["Al", 0.1146, 0.7573, 0.6815], ["O", 0.493, 0.1029, 0.9053], ["O", 0.17, 0.5589, 0.8749], ["O", 0.1198, 0.3818, 0.943], ["O", 0.1655, 0.7724, 0.8205], ["Al", 0.8956, 0.365, 0.6279], ["Al", 0.6686, 0.3977, 0.5707], ["Al", 0.7572, 0.4734, 0.8219], ["O", 0.9438, 0.5527, 0.9132], ["O", 0.9987, 0.2679, 0.6448], ["O", 0.1304, 0.1239, 0.5818], ["O", 0.2477, 0.7847, 0.6581], ["Al", 0.2628, 0.0877, 0.6709], ["O", 0.6031, 0.9203, 0.5385], ["O", 0.5259, 0.7221, 0.8022], ["O", 0.1043, 0.9874, 0.9521], ["O", 0.3737, 0.6013, 0.8255], ["Al", 0.8074, 0.204, 0.7933], ["Al", 0.253, 0.5033, 0.8284], ["O", 0.1932, 0.6102, 0.5992], ["Al", 0.9526, 0.799, 0.602], ["Al", 0.801, 0.8301, 0.9474], ["O", 0.3557, 0.185, 0.5413], ["Al", 0.2497, 0.0502, 0.8224], ["O", 0.1517, 0.3714, 0.8184], ["Al", 0.3912, 0.0067, 0.9041], ["O", 0.1825, 0.1144, 0.496], ["O", 0.1325, 0.6281, 0.7081], ["O", 0.9242, 0.1607, 0.826], ["O", 0.1314, 0.4327, 0.6549], ["O", 0.646, 0.555, 0.9538], ["O", 0.5934, 0.7841, 0.7284], ["O", 0.0049, 0.7405, 0.8701], ["Al", 0.6383, 0.0556, 0.5515], ["Al", 0.8585, 0.4278, 0.9108], ["Al", 0.1438, 0.0863, 0.9108], ["O", 0.4743, 0.3359, 0.7581], ["Al", 0.0896, 0.5166, 0.9213], ["O", 0.6781, 0.783, 0.9719], ["Al", 0.6112, 0.4505, 0.9174], ["Al", 0.4049, 0.666, 0.7753], ["Al", 0.242, 0.101, 0.5466], ["O", 0.2466, 0.3897, 0.724], ["Al", 0.3126, 0.8354, 0.5431], ["O", 0.4429, 0.5586, 0.741], ["O", 0.3217, 0.5626, 0.6668], ["O", 0.003, 0.6846, 0.7821], ["O", 0.9409, 0.3528, 0.8789], ["O", 0.3533, 0.3877, 0.8323], ["O", 0.0051, 0.9884, 0.5415], ["Al", 0.7354, 0.1649, 0.6156], ["O", 0.6403, 0.2368, 0.6617], ["O", 0.8507, 0.39, 0.9649], ["O", 0.9461, 0.8325, 0.9544], ["O", 0.9779, 0.1582, 0.9305], ["O", 0.1148, 0.0506, 0.7986], ["O", 0.7916, 0.7694, 0.7759], ["O", 0.0946, 0.2257, 0.7362], ["Al", 0.1237, 0.4736, 0.599], ["O", 0.3801, 0.0179, 0.6408], ["O", 0.8068, 0.904, 0.5068], ["O", 0.1674, 0.3497, 0.5778], ["Al", 0.4492, 0.2438, 0.8017], ["O", 0.2993, 0.7432, 0.7556], ["O", 0.6646, 0.3129, 0.5246], ["O", 0.6101, 0.5074, 0.8059], ["Al", 0.438, 0.3591, 0.8793], ["O", 0.3574, 0.9345, 0.953], ["O", 0.7111, 0.222, 0.9044], ["Al", 0.8847, 0.6598, 0.8808], ["O", 0.3686, 0.1679, 0.7115], ["O", 0.216, 0.0258, 0.7208], ["O", 0.8393, 0.8682, 0.6981], ["O", 0.1275, 0.1966, 0.8712], ["O", 0.2012, 0.2183, 0.6587], ["O", 0.3572, 0.7873, 0.5928], ["O", 0.8358, 0.4408, 0.6731], ["O", 0.1252, 0.8268, 0.7319], ["O", 0.0283, 0.4187, 0.7276], ["O", 0.9717, 0.462, 0.5983], ["Al", 0.8647, 0.9718, 0.5516], ["O", 0.9552, 0.6771, 0.569], ["O", 0.0142, 0.002, 0.8808], ["O", 0.4296, 0.3413, 0.4966], ["O", 0.0947, 0.8249, 0.5872], ["Al", 0.2456, 0.3014, 0.9462], ["Al", 0.963, 0.9857, 0.935], ["Al", 0.9195, 0.532, 0.5532], ["Al", 0.9921, 0.0305, 0.8279], ["Al", 0.1518, 0.6865, 0.7619], ["O", 0.2191, 0.1605, 0.9536], ["Al", 0.5525, 0.336, 0.6386], ["O", 0.5813, 0.0381, 0.6941], ["O", 0.3328, 0.3697, 0.9828], ["O", 0.6323, 0.4564, 0.6253], ["O", 0.1877, 0.5458, 0.7805], ["Al", 0.1369, 0.4017, 0.7652], ["O", 0.6156, 0.4997, 0.7071], ["O", 0.4305, 0.8738, 0.8813], ["Al", 0.4631, 0.5413, 0.6834], ["O", 0.7069, 0.1254, 0.8241], ["O", 0.5604, 0.8714, 0.6468], ["O", 0.7594, 0.1901, 0.7431], ["O", 0.5015, 0.492, 0.8845], ["O", 0.2622, 0.9612, 0.5654], ["O", 0.3145, 0.1838, 0.815], ["Al", 0.237, 0.2815, 0.8474], ["O", 0.7771, 0.7293, 0.9079], ["Al", 0.8639, 0.6394, 0.7772], ["O", 0.2117, 0.7433, 0.5223], ["Al", 0.981, 0.2195, 0.8765], ["Al", 0.0886, 0.9802, 0.5938], ["O", 0.603, 0.0886, 0.604], ["O", 0.0736, 0.551, 0.5323], ["O", 0.6037, 0.1556, 0.9831], ["O", 0.7571, 0.3255, 0.8188], ["O", 0.557, 0.1236, 0.515], ["Al", 0.8555, 0.9077, 0.7533], ["O", 0.5685, 0.5119, 0.5386], ["O", 0.4478, 0.3851, 0.6737], ["O", 0.5316, 0.2771, 0.8464], ["Al", 0.6528, 0.8148, 0.7758], ["Al", 0.2659, 0.884, 0.741], ["O", 0.7831, 0.301, 0.6012], ["Al", 0.0202, 0.7924, 0.8176], ["O", 0.9793, 0.7458, 0.6548], ["O", 0.5309, 0.3293, 0.9323], ["Al", 0.6018, 0.7334, 0.6333], ["Al", 0.5895, 0.1866, 0.9295], ["O", 0.5769, 0.6948, 0.8764], ["O", 0.8294, 0.4887, 0.7711], ["O", 0.4873, 0.6523, 0.6474], ["Al", 0.7096, 0.52, 0.6651], ["O", 0.2394, 0.7549, 0.9124], ["Al", 0.2878, 0.9028, 0.6225], ["Al", 0.6682, 0.6104, 0.5483], ["O", 0.4788, 0.7279, 0.9485], ["O", 0.9625, 0.9623, 0.625], ["Al", 0.5263, 0.0172, 0.6404]]}, "structure_after_r2scan": {"lattice_angstrom": [[12.012, 0.0, 0.0], [0.0, 12.012, 0.0], [0.0, 0.0, 31.738]], "sites_fractional": [["In", 0.0255, 0.0125, 0.4788], ["In", 0.274, 0.2348, 0.4762], ["In", 0.0295, 0.4763, 0.474], ["In", 0.2591, 0.7513, 0.4598], ["In", 0.4952, 0.9641, 0.4801], ["In", 0.7821, 0.3014, 0.4791], ["In", 0.5325, 0.4364, 0.4833], ["In", 0.7734, 0.7701, 0.4611], ["P", 0.1468, 0.3608, 0.4271], ["As", 0.3914, 0.1085, 0.426], ["P", 0.1222, 0.8807, 0.4244], ["As", 0.3936, 0.6028, 0.4312], ["P", 0.6446, 0.3756, 0.4207], ["As", 0.8779, 0.1323, 0.4355], ["P", 0.6225, 0.8744, 0.4226], ["As", 0.9008, 0.6216, 0.4272], ["In", 0.0049, 0.2476, 0.3812], ["In", 0.2497, 0.0049, 0.3786], ["In", 0.0081, 0.7532, 0.3768], ["In", 0.2532, 0.5037, 0.3798], ["In", 0.5074, 0.2483, 0.3798], ["In", 0.7478, 0.0077, 0.381], ["In", 0.4993, 0.7423, 0.3794], ["In", 0.7562, 0.5128, 0.3781], ["P", 0.125, 0.125, 0.3311], ["As", 0.375, 0.375, 0.3311], ["P", 0.125, 0.625, 0.3311], ["As", 0.375, 0.875, 0.3311], ["P", 0.625, 0.125, 0.3311], ["As", 0.875, 0.375, 0.3311], ["P", 0.625, 0.625, 0.3311], ["As", 0.875, 0.875, 0.3311], ["In", 0.004, 0.0, 0.2838], ["In", 0.246, 0.25, 0.2838], ["In", 0.004, 0.5, 0.2838], ["In", 0.246, 0.75, 0.2838], ["In", 0.504, 0.0, 0.2838], ["In", 0.746, 0.25, 0.2838], ["In", 0.504, 0.5, 0.2838], ["In", 0.746, 0.75, 0.2838], ["P", 0.125, 0.375, 0.2365], ["As", 0.375, 0.125, 0.2365], ["P", 0.125, 0.875, 0.2365], ["As", 0.375, 0.625, 0.2365], ["P", 0.625, 0.375, 0.2365], ["As", 0.875, 0.125, 0.2365], ["P", 0.625, 0.875, 0.2365], ["As", 0.875, 0.625, 0.2365], ["In", 0.004, 0.25, 0.1892], ["In", 0.246, 0.0, 0.1892], ["In", 0.004, 0.75, 0.1892], ["In", 0.246, 0.5, 0.1892], ["In", 0.504, 0.25, 0.1892], ["In", 0.746, 0.0, 0.1892], ["In", 0.504, 0.75, 0.1892], ["In", 0.746, 0.5, 0.1892], ["P", 0.125, 0.125, 0.1419], ["As", 0.375, 0.375, 0.1419], ["P", 0.125, 0.625, 0.1419], ["As", 0.375, 0.875, 0.1419], ["P", 0.625, 0.125, 0.1419], ["As", 0.875, 0.375, 0.1419], ["P", 0.625, 0.625, 0.1419], ["As", 0.875, 0.875, 0.1419], ["In", 0.0025, 0.9999, 0.092], ["In", 0.2359, 0.2542, 0.0935], ["In", 0.9975, 0.5031, 0.0942], ["In", 0.2468, 0.7493, 0.0957], ["In", 0.4901, 0.015, 0.096], ["In", 0.747, 0.2487, 0.0935], ["In", 0.5005, 0.5043, 0.0958], ["In", 0.7447, 0.7527, 0.0939], ["P", 0.0981, 0.3646, 0.0468], ["As", 0.3542, 0.1217, 0.045], ["P", 0.1251, 0.8636, 0.0457], ["As", 0.3732, 0.6272, 0.046], ["P", 0.6148, 0.3743, 0.0486], ["As", 0.8835, 0.1375, 0.0411], ["P", 0.625, 0.899, 0.0526], ["As", 0.8722, 0.6279, 0.0426], ["In", 0.9765, 0.263, 0.9783], ["In", 0.2208, 0.9988, 0.9937], ["In", 0.0353, 0.7207, 0.9953], ["In", 0.23, 0.4919, 0.0085], ["In", 0.471, 0.2707, 0.0037], ["In", 0.7248, 0.0345, 0.0011], ["In", 0.5106, 0.7712, 0.009], ["In", 0.747, 0.4844, 0.0025], ["O", 0.4839, 0.0879, 0.7804], ["Al", 0.0668, 0.0532, 0.7418], ["O", 0.6925, 0.9404, 0.7592], ["Al", 0.348, 0.7846, 0.9265], ["O", 0.6169, 0.7106, 0.5821], ["Al", 0.8786, 0.458, 0.7222], ["O", 0.5243, 0.2865, 0.5845], ["Al", 0.5319, 0.4455, 0.7566], ["O", 0.2376, 0.0142, 0.8795], ["O", 0.3661, 0.855, 0.4975], ["Al", 0.1394, 0.6945, 0.8711], ["Al", 0.369, 0.036, 0.7484], ["O", 0.1135, 0.5807, 0.9681], ["Al", 0.5045, 0.7909, 0.8489], ["Al", 0.1067, 0.2285, 0.6108], ["O", 0.7563, 0.5045, 0.5656], ["Al", 0.2988, 0.6555, 0.6297], ["Al", 0.6536, 0.2195, 0.8533], ["Al", 0.4998, 0.5663, 0.8426], ["O", 0.7602, 0.0707, 0.5666], ["O", 0.6926, 0.6896, 0.5103], ["Al", 0.8765, 0.9698, 0.6728], ["O", 0.1556, 0.9705, 0.6418], ["Al", 0.0942, 0.6705, 0.5592], ["O", 0.8007, 0.9514, 0.948], ["O", 0.8568, 0.6036, 0.7187], ["O", 0.2934, 0.2786, 0.8977], ["O", 0.8018, 0.8364, 0.5832], ["Al", 0.6731, 0.1217, 0.6988], ["O", 0.888, 0.4227, 0.5051], ["O", 0.3874, 0.9074, 0.7211], ["O", 0.2979, 0.9503, 0.7884], ["Al", 0.522, 0.8759, 0.7036], ["Al", 0.829, 0.7059, 0.682], ["O", 0.707, 0.6483, 0.6574], ["O", 0.9351, 0.9912, 0.7258], ["Al", 0.1835, 0.4921, 0.6909], ["O", 0.8094, 0.5822, 0.8342], ["Al", 0.4633, 0.2286, 0.5384], ["Al", 0.6893, 0.8067, 0.5463], ["Al", 0.075, 0.2832, 0.6885], ["O", 0.7123, 0.4333, 0.8844], ["Al", 0.6087, 0.6724, 0.9306], ["Al", 0.3538, 0.2945, 0.7142], ["O", 0.7748, 0.0722, 0.6609], ["Al", 0.6066, 0.012, 0.795], ["O", 0.9138, 0.8898, 0.8026], ["O", 0.583, 0.8838, 0.8204], ["Al", 0.0942, 0.7379, 0.6827], ["O", 0.4726, 0.082, 0.9074], ["O", 0.1517, 0.5426, 0.8752], ["O", 0.1037, 0.3659, 0.9415], ["O", 0.1429, 0.7539, 0.8198], ["Al", 0.877, 0.3473, 0.6276], ["Al", 0.6539, 0.3838, 0.5712], ["Al", 0.7375, 0.4506, 0.8226], ["O", 0.9271, 0.5344, 0.9135], ["O", 0.979, 0.2495, 0.6438], ["O", 0.1057, 0.1074, 0.5817], ["O", 0.2268, 0.766, 0.6591], ["Al", 0.2421, 0.0698, 0.6719], ["O", 0.5821, 0.9062, 0.5387], ["O", 0.507, 0.7001, 0.8028], ["O", 0.0828, 0.9714, 0.9526], ["O", 0.355, 0.5816, 0.8264], ["Al", 0.7865, 0.1831, 0.793], ["Al", 0.2346, 0.4855, 0.8297], ["O", 0.1751, 0.5924, 0.6], ["Al", 0.934, 0.7815, 0.6025], ["Al", 0.7863, 0.8023, 0.9492], ["O", 0.3327, 0.1659, 0.5438], ["Al", 0.2238, 0.0324, 0.8236], ["O", 0.1336, 0.355, 0.8184], ["Al", 0.3683, 0.9884, 0.9042], ["O", 0.1643, 0.1033, 0.4957], ["O", 0.1113, 0.6083, 0.7089], ["O", 0.9038, 0.1411, 0.8253], ["O", 0.1104, 0.413, 0.6556], ["O", 0.6286, 0.5344, 0.9536], ["O", 0.5685, 0.7612, 0.7282], ["O", 0.9843, 0.7205, 0.8694], ["Al", 0.6193, 0.0401, 0.5529], ["Al", 0.8432, 0.4089, 0.9096], ["Al", 0.1149, 0.076, 0.9119], ["O", 0.4529, 0.3154, 0.7583], ["Al", 0.0736, 0.5019, 0.9221], ["O", 0.6648, 0.7558, 0.9739], ["Al", 0.5942, 0.4294, 0.9178], ["Al", 0.3852, 0.6454, 0.776], ["Al", 0.2177, 0.0843, 0.5471], ["O", 0.2252, 0.371, 0.725], ["Al", 0.2931, 0.8214, 0.5438], ["O", 0.4218, 0.5376, 0.7415], ["O", 0.3007, 0.5438, 0.6676], ["O", 0.9809, 0.6649, 0.7817], ["O", 0.9209, 0.3407, 0.8739], ["O", 0.3335, 0.3692, 0.8334], ["O", 0.9871, 0.969, 0.541], ["Al", 0.7153, 0.1489, 0.6167], ["O", 0.6235, 0.2196, 0.6615], ["O", 0.8365, 0.3712, 0.9635], ["O", 0.9337, 0.7984, 0.9518], ["O", 0.9696, 0.1513, 0.9263], ["O", 0.0905, 0.0268, 0.7982], ["O", 0.7678, 0.7461, 0.775], ["O", 0.066, 0.1935, 0.732], ["Al", 0.1062, 0.4557, 0.5998], ["O", 0.3589, 0.9993, 0.6415], ["O", 0.7855, 0.8932, 0.5077], ["O", 0.1497, 0.3326, 0.5777], ["Al", 0.4295, 0.2213, 0.8014], ["O", 0.2803, 0.7232, 0.7561], ["O", 0.654, 0.3189, 0.5199], ["O", 0.5899, 0.4859, 0.8064], ["Al", 0.4196, 0.3366, 0.8796], ["O", 0.3362, 0.9173, 0.9531], ["O", 0.6928, 0.1949, 0.9036], ["Al", 0.8652, 0.6393, 0.8808], ["O", 0.3456, 0.1488, 0.7123], ["O", 0.197, 0.0031, 0.7211], ["O", 0.813, 0.8459, 0.6969], ["O", 0.1088, 0.1764, 0.8674], ["O", 0.1837, 0.2011, 0.6581], ["O", 0.3354, 0.7715, 0.5935], ["O", 0.8165, 0.4201, 0.6731], ["O", 0.1057, 0.8073, 0.7329], ["O", 0.0088, 0.3964, 0.7291], ["O", 0.9539, 0.4445, 0.5982], ["Al", 0.847, 0.9564, 0.5531], ["O", 0.9379, 0.6615, 0.5685], ["O", 0.9923, 0.9773, 0.8804], ["O", 0.4133, 0.3231, 0.499], ["O", 0.0765, 0.8073, 0.5877], ["Al", 0.2297, 0.2866, 0.9466], ["Al", 0.9498, 0.9441, 0.9332], ["Al", 0.9039, 0.5174, 0.5535], ["Al", 0.968, 0.009, 0.8279], ["Al", 0.1317, 0.6696, 0.7629], ["O", 0.1929, 0.1482, 0.9553], ["Al", 0.5344, 0.3184, 0.6388], ["O", 0.5615, 0.021, 0.6939], ["O", 0.3203, 0.3578, 0.981], ["O", 0.6149, 0.4381, 0.6257], ["O", 0.1697, 0.5311, 0.7819], ["Al", 0.1185, 0.3938, 0.7663], ["O", 0.594, 0.4789, 0.7075], ["O", 0.4093, 0.8557, 0.8813], ["Al", 0.4418, 0.5224, 0.6839], ["O", 0.687, 0.1019, 0.8231], ["O", 0.5394, 0.8527, 0.6481], ["O", 0.7407, 0.1706, 0.7426], ["O", 0.4839, 0.4689, 0.8848], ["O", 0.2378, 0.9452, 0.5656], ["O", 0.2934, 0.1644, 0.8138], ["Al", 0.2192, 0.2633, 0.8468], ["O", 0.757, 0.7084, 0.9077], ["Al", 0.8421, 0.6175, 0.7774], ["O", 0.1945, 0.728, 0.5218], ["Al", 0.9644, 0.2085, 0.873], ["Al", 0.0694, 0.9625, 0.5943], ["O", 0.5823, 0.0702, 0.605], ["O", 0.0596, 0.5357, 0.5331], ["O", 0.5941, 0.137, 0.9838], ["O", 0.7333, 0.3028, 0.8185], ["O", 0.5417, 0.1139, 0.5166], ["Al", 0.8303, 0.8848, 0.7527], ["O", 0.5498, 0.4989, 0.5428], ["O", 0.4269, 0.365, 0.6734], ["O", 0.5107, 0.2531, 0.8465], ["Al", 0.6283, 0.7901, 0.7759], ["Al", 0.2471, 0.8637, 0.7424], ["O", 0.7649, 0.284, 0.6], ["Al", 0.997, 0.7731, 0.8172], ["O", 0.9595, 0.7265, 0.6553], ["O", 0.516, 0.3071, 0.9329], ["Al", 0.5807, 0.7152, 0.6347], ["Al", 0.5733, 0.1629, 0.9304], ["O", 0.5555, 0.6738, 0.8772], ["O", 0.8083, 0.4667, 0.7714], ["O", 0.4659, 0.6324, 0.6471], ["Al", 0.69, 0.4999, 0.6665], ["O", 0.2204, 0.7381, 0.9119], ["Al", 0.2656, 0.8842, 0.6239], ["Al", 0.6514, 0.5972, 0.5499], ["O", 0.4635, 0.7161, 0.9492], ["O", 0.9411, 0.9429, 0.6243], ["Al", 0.5049, 0.9979, 0.6412]]}, "definitions": "The barrier for holes is the channel's valence edge less the insulator's, and that for electrons is the insulator's conduction edge less the channel's. By our own rule, the glass's valence edge passes over one filled level for every 20 anions, which in oxides usually puts it 0.2 to 0.7 eV under the highest, and with nitrogen can put it further. Its conduction edge passes over up to as many empty levels that are spread over fewer than ten atoms.", "run_times": ["r²SCAN and HSE06 on the channel's crystal in our DFT code (8 atoms): 118 s on 16 vCPUs (AMD EPYC).", "melt, quench and vibrations of the glass with PET-MAD, 6 runs (125 atoms): 1,840 to 2,189 s each on 4 vCPUs (Intel Xeon).", "r²SCAN relaxation of the glass in our DFT code, 6 runs (125 atoms): 111 to 282 s each on 16 vCPUs (AMD EPYC, Intel Xeon).", "levels of the glass in our DFT code, once with HSE06 and twice with dielectric-dependent PBE0, 6 runs (125 atoms): 141 to 354 s each on 16 vCPUs (AMD EPYC, Intel Xeon).", "melt and quench of the insulator on the channel with PET-MAD, 10 runs (275 atoms): 788 to 2,687 s each on 16 vCPUs (AMD EPYC, Intel Xeon).", "r²SCAN relaxation of the stack in our DFT code, 10 runs (275 atoms): 160 to 617 s each on 16 vCPUs (AMD EPYC, Intel Xeon)."]}